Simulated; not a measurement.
{"formula": "CoPdPt2O6", "space_group": "Cmmm", "property": "electronic permittivity and Born charges", "method": {"name": "HSE06 perturbation theory, with the ions held, on the structure from r²SCAN+U (U = 2.3 eV on Co), in its magnetic order", "program": "dft", "known_error": "In our tests of HSE06 on 15 magnetic insulators, beside four in which it gave no value or didn't finish, the electronic permittivity was typically 6% from the measured one, and no crystal's mean error was much over 10%, except in two compounds of Eu, whose values were 20 and 51% too high."}, "notes": ["The indices and the reflectance, at normal incidence, hold well below the gap and above the vibrations, and the polarisability is by Clausius and Mossotti's relation. A single permittivity is a mean over directions, and the single index and the reflectance follow from the mean electronic permittivity. The principal indices are listed lowest first, and the birefringence is their spread.", "Tensors have x along a and y in the plane of a and b, and a Born tensor is that of the atom at its site's listed position, with a row for each direction of the field. An element's sites are numbered in the structure's order.", "The structure's stability wasn't tested in HSE06.", "The values leave out spin–orbit coupling.", "The remaining notes are on the crystal's structure and ground state.", "In our tests on oxides, the gap in r²SCAN with a U missed measured ones by 0.5 eV on average, and was about as often too wide as too narrow.", "r²SCAN+U can choose the wrong magnetic order, or give one to a crystal that really has none."], "caution": "Some of these results are doubtful; see the notes after them.", "structure": {"cell": {"a": 7.051, "b": 9.942, "c": 3.17}, "sites": [["Co", "2a", 0, 0, 0], ["Pd", "2b", 0.5, 0, 0], ["Pt", "4f", 0.25, 0.25, 0.5], ["O", "4j", 0, 0.1483, 0.5], ["O", "8p", 0.2131, 0.3721, 0]], "relaxed_in": "r²SCAN+U (U = 2.3 eV on Co)", "starting_structure": "a calculated one from the Open Quantum Materials Database"}, "values": {"electronic_permittivity": 7.22, "refractive_index": 2.69, "principal_refractive_indices": [2.599, 2.684, 2.776], "birefringence": 0.177, "reflectance_below_the_gap": 0.209, "electronic_polarisability_Å3_per_formula_unit": 17.9, "electronic_permittivity_tensor": [[7.21, 0, 0], [0, 6.75, 0], [0, 0, 7.7]], "born_charges_e": [{"site": "Co", "mean": 2.36, "tensor": [[1.98, 0, 0], [0, 3.17, 0], [0, 0, 1.95]]}, {"site": "Pd", "mean": 1.35, "tensor": [[2.49, 0, 0], [0, 2.22, 0], [0, 0, -0.65]]}, {"site": "Pt", "mean": 3.06, "tensor": [[2.44, 1.54, 0], [1.05, 1.73, 0], [0, 0, 5.01]]}, {"site": "O1", "mean": -1.7, "tensor": [[-2.88, 0, 0], [0, -1.38, 0], [0, 0, -0.84]]}, {"site": "O2", "mean": -1.61, "tensor": [[-0.9, 0.59, 0], [0.61, -1.52, 0], [0, 0, -2.41]]}]}, "ground_state": {"method": "r²SCAN+U", "program": "dft", "energy_above_hull_meV_per_atom": 0, "magnetic_order": "antiferromagnetic"}, "notes_on_the_results": {"notes": ["Where the gap without exact exchange is narrow or closed, as it is here, HSE06's electronic permittivity can be far off."]}, "run_times": {"this_property": ["HSE06 single point (20 atoms, 45 k-points, spin-polarised): 3.8 min on 16 vCPUs (Intel Xeon).", "HSE06 DFPT permittivity and Born charges with their ground state (20 atoms, 45 k-points, further k-points of its own for the field's response, spin-polarised): 7.2 min on 32 vCPUs (AMD EPYC).", "Together these used 4.8 vCPU-hours."]}}